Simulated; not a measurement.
{"formula": "CsPuGeTe3", "space_group": "P2_1/m", "property": "band gap", "method": {"name": "HSE06, without phonons or spin–orbit coupling", "program": "dft", "known_error": "We have no test on such magnets, and in our tests on four magnetic dioxides of actinides HSE06 missed the measured gap by 0.3 eV on average."}, "notes": ["The least direct gap is taken within one spin.", "HSE06's band edges were sought on its k-mesh, at points where the ground state's bands lie at or near their edges, and where its own levels pointed to a narrower gap. So a place that symmetry doesn't fix is usually taken from those bands, and is only rough.", "Spin–orbit coupling, which is left out, splits a partly filled f shell, and may change this gap markedly.", "Coordinates of k are in the reciprocal axes of the conventional cell.", "The remaining notes are on the crystal's structure and ground state.", "A partly filled 5f shell has several states in r²SCAN, and a calculation can end in one that is up to 0.1 eV per atom above the lowest, with another gap and another ranking of the magnetic orders.", "r²SCAN+rVV10 can choose the wrong magnetic order, or give one to a crystal that really has none."], "caution": "The crystal's structure or ground state is in some doubt; see the notes after the results.", "structure": {"cell": {"a": 9.622, "b": 4.328, "c": 12.327, "beta": 112.74}, "sites": [["Cs", "2e", 0.2305, 0.25, 0.2812], ["Pu", "2e", 0.6282, 0.25, 0.1621], ["Ge", "2e", 0.1196, 0.25, 0.5513], ["Te", "2e", 0.1166, 0.25, 0.7662], ["Te", "2e", 0.6236, 0.25, 0.9064], ["Te", "2e", 0.6785, 0.25, 0.4315]], "relaxed_in": "r²SCAN+rVV10", "starting_structure": "a calculated one from the Alexandria database"}, "values": {"band_gap_eV": 1.05, "gap_type": "between opposite spins", "valence_top_at": "near k = (0, 0.05, 0)", "conduction_bottom_at": "zone-boundary point k = (0, 0, 0.5)", "least_direct_gap_eV": 1.12, "least_direct_gap_at": "Γ", "band_gap_with_spin_orbit_eV": null}, "ground_state": {"method": "r²SCAN+rVV10", "program": "dft", "energy_above_hull_meV_per_atom": 36, "band_gap_eV": 0.53, "band_gap_with_spin_orbit_eV": 0.36, "magnetic_order": "ferromagnetic", "kind_of_order_is_decided_in_this_method": false}, "notes_on_the_results": {"notes": ["The valence top is in the majority spin, and the conduction bottom in the other.", "At their nearest, the two edges' k-points lie 0.28 Å⁻¹ apart.", "HSE06 with spin–orbit coupling isn't set up here for magnets. The change that the coupling makes in r²SCAN+rVV10 would leave a gap of 0.88 eV, but what it does to this partly filled shell there needn't hold in HSE06.", "The remaining notes are on the crystal's structure and ground state.", "The ground state's moments on plutonium are the spins alone, without the orbital moments that spin–orbit coupling brings. The real moments on plutonium, and their order, may be quite different, or they may vanish.", "The magnetic order is undecided, since the lowest states are too close to rank with confidence."]}, "run_times": {"this_property": ["HSE06 single point with band energies, 2 runs (12 atoms, 18 k-points, bands at 9 k-points, spin-polarised): 32 to 57 min each on 16 vCPUs.", "PBEsol+U single point, 2 runs (12 atoms, 8 k-points, spin-polarised): 40 to 99 s each on 4 vCPUs (Intel Xeon).", "PBEsol+U search for the lowest filling of the orbitals (12 atoms, 8 k-points, spin-polarised, light settings): 8.4 min on 4 vCPUs (Intel Xeon).", "Together these used 25 vCPU-hours."]}}